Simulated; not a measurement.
{"step": "Si2H6* + I* → SiH3SiH2* + HI*", "face": "ZrSi₂(021)", "about": "Part of a network of reactions for the thermal atomic layer deposition of ZrSi2 on itself. The slab was cut from the crystal at rev-vdW-DF2's lattice (a = 3.698, b = 14.789, c = 3.674 Å), and is 8.9 Å thick, with its lowest 56% of atoms held and Si outermost. In rev-vdW-DF2 it had the lowest surface energy, by only 2.8%, of 36 endings of 9 low-index faces that aren't polar, each in its smallest cell, at chemical potentials midway between those of the film's equilibria with its two neighbouring solids. In rev-vdW-DF2's tests of this slab with Cl, CO and an adatom, a finer k-mesh than the energies' moved an energy of adsorption by up to 0.02 eV (1.3%), a wider cell (where the site was the same) by 0.03 eV (2.3%), and more held layers by 0.10 eV (7.1%), where the percentages are of those energies' mean size. By rev-vdW-DF2's static energies this ending would take up more Si even at the film's Si-poor limit, so a lone fragment here binds to a face that would probably be partly covered.", "method": "Plane-wave PAW DFT in our DFT code. rev-vdW-DF2 made the structures and vibrations, from starts that learned potentials proposed, and r²SCAN+rVV10, optB88-vdW and RPBE are single points on those structures. optB88-vdW is close kin to rev-vdW-DF2, so their agreement shows little, and RPBE has no dispersion, so it binds large fragments too weakly. A star marks what is adsorbed. Each fragment is alone in its cell on a clean face, where a film that grows is crowded and rough. Energies are electronic, with no zero-point energy unless they say so. The slab is Zr18Si36, with its lowest 30 atoms held, in a cell of 0.92 nm² by 25 Å, with a dipole correction. Its k-mesh is 2×2 shifted for structures and 3×3 for energies, which are extrapolated from a Gaussian smearing of 0.2 eV. Each energy had a search for lower electronic states. rev-vdW-DF2's also tested for a magnet, and the other methods have spin only where it found one. Wavenumbers are with the slab held still, so by the reduced mass the stretch of a bond to one of its atoms is too low, by up to about half where that atom is much the lighter. Reactants and products are each at their lowest found, and apart, from runs that aren't among those timed here. For a metal complex that any cycle doses, a whole silane, H2, O2, O3 and N2O, that is only among the forms in which it lands from the gas. Atoms count as bonded within 1.22 times the sum of their covalent radii plus 0.1 Å, and hollows of different stacking aren't told apart.", "search": "The learned potential PET-MAD began 36 scans and 80 guesses with the bonds half made, and refined the lowest, which it also tried at 24 other places. Another learned potential climbed from 32 copies of the lowest tops. DFT tried 2 of the lowest paths, and a lower one may exist. Moves between sites and conformers are taken to be faster than the step. One calculator jumped between all these structures, which is the likely cause of any warning on its trajectory's energy.", "known_errors": ["Against 15 barriers of small molecules on Ru, Rh, Ir and NiAl, derived from measurements (three are those of functionals that match molecular beams, one of them RPBE), the mean absolute error was 0.41 eV (46% of the mean size) in rev-vdW-DF2, 0.50 (55%) in r²SCAN+rVV10, 0.35 (39%) in optB88-vdW and 0.16 (18%) in RPBE. On average rev-vdW-DF2 put the 7 from the gas 0.56 eV (77%) too low, the 5 splittings on the surface 0.29 eV (31%) too low and the 3 recombinations 0.28 eV (22%) too high. In rev-vdW-DF2, 29 differences between them of over 0.2 eV (0.87 on average) were 58% off, and 86% had the right sign. So rev-vdW-DF2 missed our pass mark (0.2 eV and 25%, with differences under 50% off and 85% right in sign). RPBE met it. Trends between faces are barely tested. No measured case had a halogen, a precursor or a large ligand, or was on Mo or a silicide.", "A random 162 steps were searched again on PET-MAD alone, about three times as hard and from another seed. In rev-vdW-DF2 its top was over 0.1 eV lower (about 14% of a typical barrier) in 24, and that much higher in 11. Only 10 of the lower ones were converged saddles that lead to the products, and those were at most 0.5 eV lower.", "As a test of the program alone, VASP made r²SCAN+rVV10 single points on the same structures for 1099 steps of smaller fragments without spin. Its barriers differed from our DFT code's by a mean 0.004 eV (0.6% of their mean size), and by at most 0.03."], "outcome": "On the lowest proposed path DFT couldn't converge this step's saddle, so the barrier is only an estimate, which may be too high or too low. The top is no stationary point: DFT relaxed it with its reacting coordinates held where PET-MAD's path was highest, and with springs on any other bond within the adsorbate that was about to part. ", "reaction_energy_eV": {"rev-vdW-DF2": 0.56, "r²SCAN+rVV10": 0.64, "optB88-vdW": 0.63, "RPBE": 0.51, "range": "0.13 eV, 22% of their mean size (0.08 eV without RPBE)", "signs": "agree"}, "in_rev-vdW-DF2": {"apart": {"Si2H6*": "Si to 1 Zr (×2); H to 1 Zr (×2)", "I*": "I to 1 Si and 1 Zr", "HI*": "I to 1 Zr", "SiH3SiH2*": "Si to 1 Si and 1 Zr; H to 1 Zr (×2); Si to 1 Zr"}, "at_the_top": {"bonds_to_the_slab_Å": {"H2–Zr(s)": [2.22], "I9–Si(s)": [2.73], "I9–Zr(s)": [3.25]}, "own_bonds_Å": {"Si1–H2": 1.52, "Si1–H3": 1.49, "Si1–H4": 1.5, "Si1–Si5": 2.35, "Si5–H6": 1.59, "Si5–H7": 1.49, "Si5–H8": 1.5}, "bader_charge_e": -0.5, "bader_charges_e": {"Si1": 1.88, "H2": -0.68, "H3": -0.64, "H4": -0.63, "Si5": 1.89, "H6": -0.64, "H7": -0.65, "H8": -0.63, "I9": -0.4}, "work_function_eV": {"clean": 4.95, "with_it": 4.58}, "d_band_centre_of_the_bonded_atoms_when_clean_eV": 1.3, "largest_move_of_a_slab_atom_Å": 0.13}}, "notes": ["Si2H6* is taken as it lands from the gas, with no full bond from its Si to the slab. A form with one may be much lower, and may be the one in which it lands on another face.", "Another path has a saddle in rev-vdW-DF2, at +0.67 eV from this top."], "doubts": ["Some of these results are doubtful; see the notes after them."], "notes_on_the_results": {"doubts": ["Si2H6* has a pose 0.50 eV lower in rev-vdW-DF2 that counts as broken, though its Si–Si distance is only 3.02 Å, so its energy depends on where a bond is taken to end."]}, "run_times": ["a search for a fragment's poses with the learned potential PET-MAD (62 atoms): 143 s on 16 vCPUs (Intel Xeon).", "a search for a step's saddles with the learned potential PET-MAD (63 atoms): 3,183 s on 16 vCPUs (Intel Xeon).", "rev-vdW-DF2 search for a saddle and its ends in our DFT code, with the learned potential PET-MAD choosing the steps, 2 runs (63 atoms): 442 to 722 s each on 16 vCPUs (AMD EPYC, Intel Xeon).", "rev-vdW-DF2 relaxation of a slab in our DFT code (54 atoms): 18 s on 16 vCPUs (AMD EPYC).", "rev-vdW-DF2 single point on a slab in our DFT code, with a search for lower electronic states, 3 runs (54 to 63 atoms): 11 to 108 s each on 16 vCPUs (AMD EPYC).", "r²SCAN+rVV10 single point on a slab in our DFT code, with a search for lower electronic states, 2 runs (54 to 63 atoms): 56 to 105 s each on 16 vCPUs (AMD EPYC, Intel Xeon).", "optB88-vdW single point on a slab in our DFT code, with a search for lower electronic states, 2 runs (54 to 63 atoms): 40 to 50 s each on 16 vCPUs (Intel Xeon).", "RPBE single point on a slab in our DFT code, with a search for lower electronic states, 2 runs (54 to 63 atoms): 16 to 40 s each on 16 vCPUs (AMD EPYC, Intel Xeon).", "searches for saddles and their ends with a learned potential, and not DFT (63 atoms): 27 s on one shared H100.", "rev-vdW-DF2 force constants of an adsorbate by finite differences in our DFT code, 2 runs (63 atoms): 257 to 433 s each on 16 vCPUs (Intel Xeon)."]}